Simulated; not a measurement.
{"formula": "TiMoS3", "space_group": "P2_1/m", "property": "optical response and colour of a metal", "method": {"name": "r²SCAN", "program": "dft", "known_error": "In our tests on 21 metals, its reflectance near 633 nm missed the measured one by 4 percentage points in the median, but by 19 to 28 in copper, TiN and AuAl₂, and in an earlier test by 38 in VN."}, "notes": ["The spectrum is that of independent particles, without local fields or spin–orbit coupling. The free electrons' damping isn't calculated, but taken as 0.1 eV. The transitions between bands are smeared by 0.1 eV, and their lifetimes, which would smooth peaks and dips, are left out.", "A reflectance is a flat surface's at normal incidence, and the colour is that of its mirror reflection in daylight. They and ε are means over polarisations. The film is free-standing and has that mean ε, and the sunlight is AM1.5G. The sphere is far smaller than the wavelength, and a value for a range is a mean over photon energy. The dip is the lowest clear local minimum from 390 to 750 nm, and its place is only rough.", "The lowest plasmon is taken as the first energy at which ε₁ rises through zero with an ε₂ under 2, or under 5 if that zero is sharp. The strongest peak of energy loss can lie far higher. Over 8 eV ε₁ often grazes zero, so the plasmon can be many eV wide, and another zero could have counted. Its energy hasn't been tested against measurement."], "structure": {"cell": {"a": 6.137, "b": 3.286, "c": 8.738, "beta": 105.65}, "sites": [["Ti", "2e", 0.2387, 0.25, 0.4938], ["Mo", "2e", 0.3842, 0.25, 0.8766], ["S", "2e", 0.5205, 0.25, 0.3301], ["S", "2e", 0.7758, 0.25, 0.9915], ["S", "2e", 0.9968, 0.25, 0.6749]], "relaxed_in": "r²SCAN", "starting_structure": "a calculated one from the Materials Project"}, "values": {"unscreened_plasma_energy_of_free_electrons_eV": 2.49, "least_unscreened_plasma_energy_over_polarisations_eV": 2.01, "polarisation_of_plasmon_and_onset": "in the direction in which the crystal conducts best", "lowest_plasmon_eV": 22.1, "interband_onset_eV": null, "reflectance_percent": {"450 nm": 36, "550 nm": 33, "633 nm": 34, "650 nm": 33}, "permittivity_at_633_nm": {"ε1": 6.7, "ε2": 9.0}, "dip_in_reflectance": {"wavelength_nm": 570, "reflectance_percent": 33}, "interband_ε2": {"0.5 eV": 36, "0.75 eV": 25, "1 eV": 20, "1.25 eV": 14, "1.5 eV": 11, "2 eV": 8.9, "3 eV": 9.4, "5 eV": 9.8}, "colour_CIELAB": {"L*": 65, "a*": 0, "b*": -2, "C*": 2}, "sunlight_absorbed_by_an_opaque_piece_percent": 58, "daylight_through_a_10_nm_film_percent": 42, "width_of_hyperbolic_range_eV": 0.0, "absorption_of_a_small_sphere_in_water_um2_per_um3": {"400 to 700 nm": 12, "700 to 1350 nm": 8.8}, "mean_interband_ε2_from_800_to_2500_nm": 20}, "ground_state": {"method": "r²SCAN", "program": "dft", "energy_above_hull_meV_per_atom": 30, "magnetic_order": "none"}, "notes_on_the_results": {"notes": ["The free electrons' plasma energy is 2.49 eV (2.7 along b, 2.7 at 32° from a and 2.0 at 16° from c). The plasmon is given for light polarised in the direction in which the crystal conducts best. That polarisation's ε₁ first rises through zero at 1.72 eV, but with an ε₂ of 8.3 that is too damped to count as a plasmon. The lowest zero that is sharp, or has little loss, is the plasmon at 22.10 eV.", "Up to 8 eV, the mean ε₂ of the transitions between bands has a local peak of 11 at 4.4 eV. For light polarised in the direction in which the crystal conducts best, the ε₂ of the transitions between bands is already over 1 at 0.3 eV, the lowest energy that is looked at, so no onset is given. A clear window, in which it stays under 1 just above the plasmon, is looked for only where the plasmon lies under 5 eV.", "At 633 nm, by axis, ε is 4.6 + 7.0i along b, 5.8 + 7.8i at 33° from a and 9.8 + 12i at 49° from c. Depending on the polarisation, the reflectance runs from 30 to 40%, a contrast of 11 points by the unrounded values.", "The absorption of a small sphere of it in water has no strong, clear peak between 0.5 and 5 eV, but rises to 39 μm² per μm³ by 5 eV. The sphere's plasmon needs ε₁ near −3.5 and a small ε₂.", "From 5.06 eV to 6.63 eV, ε₁ is negative for one polarisation and positive for another, and that is the widest of several such stretches. But to count as hyperbolic it has to be larger in size than ε₂ in both, and no such range is 0.05 eV wide. Within that stretch it comes nearest at 6.02 eV, where ε is −1.6 + 8.2i at 36° from c and 2.0 + 11i at 20° from a."]}, "run_times": {"this_property": ["r²SCAN single point with independent-particle optics (10 atoms, 360 k-points, 180-point k-mesh for the optics, 116 bands, k·p interpolation between the k-points): 50 s on 4 vCPUs (AMD EPYC 9R45)."]}}